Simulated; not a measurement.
{"formula": "TiCuAl2", "space_group": "P4/mmm", "property": "Bader charges", "method": {"name": "r²SCAN, with Bader's analysis of the density", "program": "our DFT code", "known_error": "In our tests on over 100 crystals, our DFT code's and VASP's mean charges of an element differed by 0.01 e in the median, and by about 0.3 e at most, in perchlorates, where our DFT code's match a calculation with all the electrons."}, "notes": ["A Bader charge is not an oxidation state: in a salt it's usually smaller, and in an alloy it also counts how the atoms share the space.", "Our own script averages the atoms' charges, and gives any maximum of the density on a bond between two like atoms of a non-metal or metalloid to those atoms.", "Electrons between the atoms, as in an electride, count as an atom's unless the density has a maximum there."], "values": {"mean_charges_e": {"Ti": 1.03, "Cu": -1.21, "Al": 0.09}, "mean_basin_volumes_Å3": {"Ti": 11.3, "Cu": 17.7, "Al": 14.4}}, "structure": {"cell": {"a": 3.925, "c": 3.752}, "sites": [["Ti", "1a", 0, 0, 0], ["Cu", "1c", 0.5, 0.5, 0], ["Al", "2e", 0, 0.5, 0.5]], "relaxed_in": "r²SCAN", "starting_structure": "a calculated one, made by putting other elements into a structure from the Materials Project or the Crystallography Open Database and relaxing it with the learned potential PET-OMat"}, "ground_state": {"method": "r²SCAN", "program": "our DFT code", "energy_above_hull_meV_per_atom": 0, "magnetic_order": "none"}, "run_times": {"this_property": ["Our DFT code, r²SCAN single point with Bader charges (4 atoms, 3,456 k-points): 15 s on 4 vCPUs (AMD EPYC)."]}}